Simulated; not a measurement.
{"formula": "TeO2", "space_group": "P2_12_12_1", "property": "point defect", "of": {"defect": "Al on Te's site"}, "method": {"name": "r²SCAN supercell at one k-point, searched from several starting structures in PBEsol, corrected for its size, and set against HSE06's band edges", "program": "VASP 6.6.1, with our DFT code for the band edges and the permittivity, and pydefect 0.10.1 for the correction", "known_error": "Twenty-four acceptors' levels were 0.26 eV from measured ones on average, and mostly too deep; formation energies were 0.5 eV off for Schottky and Frenkel pairs, nearly all in halides, and a like calculation of neutral oxygen vacancies was 0.8 eV off."}, "notes": ["Charges from −1 to −3 were calculated, in a supercell of 48 atoms whose images lie 9.8 Å apart. There, at one mean-value k-point, away from Γ, VASP relaxed eight defect structures with PBEsol, and then, with r²SCAN, the best at each charge that the defect held. A relaxation stops, often at its first step in the second functional, once it is predicted to gain under 4 meV more in the first or 8 meV in the second, and that gain is counted. One that runs out of steps may have up to 50 meV left. The size correction (after Kumagai and Oba) uses a static permittivity of 11 to 22 by axis.", "The remaining notes are on the crystal's structure and ground state.", "The gap in r²SCAN is typically 20 to 30% too narrow, by our tests.", "With spin–orbit coupling a gap in r²SCAN is usually too narrow, so it needn't be nearer the real one than the gap without."], "caution": "Some of these results are doubtful; see the notes after them.", "structure": {"cell": {"a": 4.433, "b": 4.882, "c": 8.785}, "sites": [["Te", "4a", 0.1184, 0.0321, 0.3975], ["O", "4a", 0.1712, 0.2464, 0.2246], ["O", "4a", 0.2252, 0.3572, 0.5397]], "relaxed_in": "r²SCAN", "starting_structure": "a measured one from the Crystallography Open Database"}, "values": {"host_band_gap_eV": 4.25, "stable_charges": [-1, -3], "further_charges_may_be_stable": true, "transition_levels": [{"charges": "-1/-3", "above_valence_band_eV": 3.58, "below_conduction_band_eV": 0.67}], "formation_energy_with_fermi_level_at_valence_band_top_eV": {"-1": 3.64, "-2": 7.38, "-3": 10.79}, "formation_energy_with_fermi_level_in_mid_gap_eV": 1.52, "growth_for_these_energies": {"favours_the_defect": "most", "chemical_potentials_from_elements_at_0_K_eV": {"Al": -5.95, "Te": 0.0}, "in_equilibrium_with": ["solid Al₂TeO₆ (structure by analogy)"]}, "capture_of_a_carrier": {"charge_before": -3, "captures": "hole", "zero_phonon_line_eV": 3.41, "relaxation_energy_eV": 1.1, "mean_phonon_energy_meV": 37, "huang_rhys_factor": null, "classical_barrier_to_nonradiative_capture_eV": 1.2, "emission_peak_if_radiative_eV": 2.31, "emission_width_at_300_K_eV": 0.61}}, "ground_state": {"method": "r²SCAN", "program": "our DFT code", "energy_above_hull_meV_per_atom": 0, "magnetic_order": "none"}, "notes_on_the_results": {"notes": ["Aligned by the mean electrostatic potential, HSE06's valence-band top lies 0.50 eV below r²SCAN's, and its conduction-band bottom 0.28 eV above r²SCAN's, whose gap is 3.46 eV with the supercell's settings. These values leave out spin–orbit coupling, which narrows the ground state's gap by 0.13 eV. Unless it is said below, a deep level stays put while those edges move, so its depth changes by that edge's shift.", "The level (−1/−3) takes more than one electron at once (negative U), and there the charge −2 lies 0.16 eV higher. It isn't known whether the defect can turn positive.", "At a charge of −3, it has 4 O at 1.72 to 1.80 Å, where Te had 4 O at 1.86 to 2.18 Å, and lies 0.3 Å off the site, and one O atom has moved 1.6 Å off its site. At a charge of −1, it has 4 O at 1.72 to 1.81 Å, where Te had 4 O at 1.86 to 2.18 Å, and lies 0.5 Å off the site, and one O atom has moved 0.8 Å towards the defect's site.", "At a charge of −3 the defect can capture a hole from the valence-band top, which frees 3.41 eV. The atoms then move, by 8.1 amu^½ Å in mass-weighted distance, and give 1.10 eV to phonons, so the emission peaks at 2.31 eV. Of that relaxation, 0.30 eV is the correction for the cell's size, mostly for the ions' polarisation beyond it. The motion and its forces are only those within the cell. By the forces that set off that motion, the phonons' mean energy is 37 meV, and so the Huang–Rhys factor is 30. That makes the band 0.48 eV wide at half its height in the cold, and 0.61 eV at 300 K. The two states' parabolas cross 1.2 eV up, which is the classical barrier to capture without light. Any error in HSE06's gap passes into these energies. This capture is at the level (−2/−3), 3.41 eV above the valence-band top and 0.83 eV below the conduction-band bottom. That isn't among the levels above, since the state at a charge of −2 misses being stable by 0.16 eV where it comes nearest. In that state, with one unpaired electron and 53% of the atoms' spin on one Te, it has 4 O at 1.72 to 1.79 Å, where Te had 4 O at 1.86 to 2.18 Å, and lies 0.5 Å off the site, and one O atom has moved 1.3 Å towards the defect's site. Stiff modes rule the phonons' mean energy, and far softer ones the atoms' motion, so that Huang–Rhys factor can't be trusted. In our tests in GaN, this method's emission peaks were 0.15 to 0.9 eV too low.", "These further numbers aren't settled. With a calculated band mass of 3.7 free-electron masses, a hydrogen-like model would bind the hole at a charge of 0 by roughly 0.24 eV, though it doesn't hold for so tight an orbit.", "No charge more positive than −1 was calculated. The defect may rearrange again to take more carriers, so which of those are stable isn't known.", "These numbers aren't settled, and are only for information. With the Fermi level at the valence-band top, the formation energy came out at 3.47 eV or less at a charge of 0. A bound isn't a run's energy, but that of the next charge with a weakly bound carrier added.", "O₂ is taken as no richer than at 1000 K and 1 bar, and all else is at 0 K. With the Fermi level less than 0.65 eV below the conduction-band bottom its energy is below zero, so it would form until it had pushed the Fermi level back.", "By this method, the last electron at a charge of −3 is bound hardly more deeply, if at all, than one that traps itself in the perfect crystal, which gains 0.62 eV with its self-interaction avoided. So it may belong or pass to the host, and that charge may not be stable. Only the nearest neighbours are listed, so longer bonds may be left out. HSE06 often makes so wide a gap too narrow, by a few tenths of an eV or, in the widest, by over 2 eV, so levels may lie further from one edge or both than is given, and one just inside the true gap may be missed. The edges' error also passes into the formation energies of charged states, and of those with a shallow or localised carrier."]}, "run_times": {"this_property": ["Our DFT code, r²SCAN single point (12 atoms, 48 k-points): 8 s on 4 vCPUs (AMD EPYC).", "Our DFT code, HSE06 single point with band energies (12 atoms, 32 k-points, bands at 4 k-points): 43 s on 16 vCPUs (AMD EPYC).", "Our DFT code, r²SCAN single point with band energies (12 atoms, 108 k-points, bands at 4 k-points): 9 s on 4 vCPUs (AMD EPYC).", "Our DFT code, r²SCAN DFPT Γ-point phonons, permittivity and Born charges with their ground state (12 atoms, 48 k-points, further k-points of its own for the field's response): 21 s on 16 vCPUs (AMD EPYC).", "pydefect, finite-size charge corrections, 18 runs: 2 to 3 s each on 4 vCPUs (AMD EPYC), summing to 40 s.", "Its runs, timed or not, include those on the perfect crystal, and any on an element, but not those behind its hull of competing phases."]}}